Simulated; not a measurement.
{"formula": "Ca3Au3Ga8", "space_group": "C2/m", "property": "optical response and colour of a metal", "method": {"name": "r²SCAN", "program": "dft", "known_error": "In our tests on 21 metals, its reflectance near 633 nm missed the measured one by 4 percentage points in the median, but by 19 to 28 in copper, TiN and AuAl₂, and in an earlier test by 38 in VN."}, "notes": ["The spectrum is that of independent particles, without local fields or spin–orbit coupling. The free electrons' damping isn't calculated, but taken as 0.1 eV. The transitions between bands are smeared by 0.1 eV, and their lifetimes, which would smooth peaks and dips, are left out.", "A reflectance is a flat surface's at normal incidence, and the colour is that of its mirror reflection in daylight. They and ε are means over polarisations. The film is free-standing and has that mean ε, and the sunlight is AM1.5G. The sphere is far smaller than the wavelength, and a value for a range is a mean over photon energy.", "r²SCAN puts the filled d bands of Au too high, so any transitions from them begin too low, in a true metal by some tenths of an eV.", "The lowest plasmon is taken as the first energy at which ε₁ rises through zero with an ε₂ under 2, or under 5 if that zero is sharp. The strongest peak of energy loss can lie far higher. Over 8 eV ε₁ often grazes zero, so the plasmon can be many eV wide, and another zero could have counted. Its energy hasn't been tested against measurement."], "structure": {"cell": {"a": 15.949, "b": 4.354, "c": 9.693, "beta": 126.53}, "sites": [["Ca", "2a", 0, 0, 0], ["Ca", "4i", 0.2965, 0, 0.2926], ["Au", "2c", 0, 0, 0.5], ["Au", "4i", 0.3499, 0, 0.9872], ["Ga", "4i", 0.1456, 0, 0.864], ["Ga", "4i", 0.1465, 0, 0.4284], ["Ga", "4i", 0.3404, 0, 0.7107], ["Ga", "4i", 0.497, 0, 0.6834]], "relaxed_in": "r²SCAN", "starting_structure": "a calculated one from the Alexandria database"}, "values": {"unscreened_plasma_energy_of_free_electrons_eV": 4.1, "least_unscreened_plasma_energy_over_polarisations_eV": 3.53, "polarisation_of_plasmon_and_onset": "in the direction in which the crystal conducts best", "lowest_plasmon_eV": 13.33, "interband_onset_eV": null, "reflectance_percent": {"450 nm": 60, "550 nm": 62, "633 nm": 66, "650 nm": 66}, "permittivity_at_633_nm": {"ε1": -11, "ε2": 23}, "interband_ε2": {"0.5 eV": 71, "0.75 eV": 62, "1 eV": 52, "1.25 eV": 44, "1.5 eV": 38, "2 eV": 23, "3 eV": 14, "5 eV": 5.4}, "plasmonic_quality_−ε1/ε2_at_633_nm": 0.46, "colour_CIELAB": {"L*": 83, "a*": 2, "b*": 2, "C*": 3}, "sunlight_absorbed_by_an_opaque_piece_percent": 33, "daylight_through_a_10_nm_film_percent": 21, "width_of_hyperbolic_range_eV": 0.0, "absorption_of_a_small_sphere_in_water_um2_per_um3": {"400 to 700 nm": 14, "700 to 1350 nm": 3.5}, "mean_interband_ε2_from_800_to_2500_nm": 52}, "ground_state": {"method": "r²SCAN", "program": "dft", "energy_above_hull_meV_per_atom": 44, "magnetic_order": "none"}, "notes_on_the_results": {"notes": ["The free electrons' plasma energy is 4.10 eV (5.0 along b, 3.6 perpendicular to the bc plane and 3.5 along c). The plasmon is given for light polarised in the direction in which the crystal conducts best. With the transitions between bands, the lowest plasmon lies at 13.33 eV, where that polarisation's ε₁ rises through zero and ε₂, with the free electrons' part, is 0.62.", "For light polarised in the direction in which the crystal conducts best, the ε₂ of the transitions between bands is already over 1 at 0.3 eV, the lowest energy that is looked at, so no onset is given. A clear window, in which it stays under 1 just above the plasmon, is looked for only where the plasmon lies under 5 eV.", "At 633 nm, by axis, ε is −14 + 21i along b, −12 + 31i nearly perpendicular to the bc plane and −5.3 + 19i at 3° from c. Depending on the polarisation, the reflectance runs from 59 to 70%, a contrast of 11 points.", "The absorption of a small sphere of it in water has no strong, clear peak between 0.5 and 5 eV, but rises to 104 μm² per μm³ by 5 eV. The sphere's plasmon needs ε₁ near −3.5 and a small ε₂.", "From 0.50 eV to 1.41 eV, ε₁ is negative for one polarisation and positive for another. But to count as hyperbolic it has to be larger in size than ε₂ in both, and no such range is 0.05 eV wide. Within that stretch it comes nearest at 0.72 eV, where ε is −32 + 76i along b and 14 + 61i at 14° from a."]}, "run_times": {"this_property": ["r²SCAN single point with independent-particle optics (14 atoms, 240 k-points, 120-point k-mesh for the optics, 191 bands, k·p interpolation between the k-points): 80 s on 16 vCPUs (AMD EPYC)."]}}